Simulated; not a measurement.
{"subject": "Diffusion of one Si adatom on Ru(0001), with a full layer of H in fcc hollows", "series": ["Adatoms on Ru(0001), with a full layer of H in fcc hollows, in which the adatom changes"], "substrate": "The cell has Ru₆₄H₁₆ and one adatom, in 10.79 × 10.79 Å at 120°, and is 22.9 Å high. The slab was cut from the bulk crystal, with 4 atomic layers. The lowest 2 are held at the bulk's places. Its lattice constants are r²SCAN+rVV10's. The clean slab was relaxed in each semilocal method, also from one random shake, which found nothing lower by over 0.02 eV.", "method": {"r²SCAN+rVV10": "Plane-wave PAW in the DFT code, with a cutoff of 510 eV (the middle of a smooth one), 3 × 3 k-points centred on Γ, Gaussian smearing of 0.15 eV extrapolated to zero, and a dipole correction. Sites and saddles were run without spin, unless a test of each found a lower magnetic state. Each site and saddle is converged to 0.03 eV/Å on DFT's own forces, and each saddle's DFT curvature along its path is negative or nearly zero, unless a doubt says otherwise. Forces had an SCF tolerance of 1e-6 eV an atom, which is looser than the default. Each energy had the default, and the program's search for lower electronic states.", "rev-vdW-DF2": "Converged in the same way in the same cell, with a cutoff of 510 eV. Its points began at r²SCAN+rVV10's, and it had no search of its own for other sites or paths.", "RPBE": "Converged in the same way in the same cell, with a cutoff of 510 eV. Its points began at r²SCAN+rVV10's, and it had no search of its own for other sites or paths.", "search": "The learned potential PET-MAD-S v1.6.0, corrected to this case's 52 r²SCAN+rVV10 points, proposed the structures. From 6 unlike places it found 8 sites and traced 39 paths between sites. Exchange with the surface's atoms isn't covered. Every energy here is DFT's, but which sites a saddle joins, and the stability of each point in other directions, rest on that corrected potential. Two uncorrected potentials also relaxed starts on and between the surface's caps. DFT tried 2 proposals of theirs, which gave no site under the lowest until then.", "left_out": "The energies have no zero-point or thermal part, and no spin–orbit coupling. The cell is neutral, and the surface has no defects but those named."}, "known_errors": ["Against 87 measured barriers on flat faces, mostly of metals, r²SCAN+rVV10's median error is 26% (0.08 eV), more often too high than too low, which misses our mark of 20%. Between cases that share an adatom or a substrate and differ by over 0.1 eV, it has the right order in 169 of 186 pairs, with a mean error of 47% of the mean difference. The measurements have errors too, and those of different laboratories sometimes differ severalfold. Only 9 of them aren't on metals (Ge(001), Si(001), TiO2(110), graphene), and there the median error is 31% (0.09 eV), or 26% in PBEsol.", "Against 26 measured adsorption energies of metal atoms, nearly all on metals, r²SCAN+rVV10's median error is 26% (0.53 eV; always guessing the measured median gives 15%), and it binds too strongly in 21. That misses our mark of 10%.", "A harder search from other starts, begun on another potential, was made for 19 random cases of this sort (4 slower ones, on the less symmetric faces above all, had not ended, and may do worse). It changed 1 of 18 barriers by over 0.03 eV (+0.12 eV), and 3 more had a value in only one of the searches. Rearranged structures are only met by chance, and it met one over 0.1 eV below the usual search's lowest in 4 of those cases. In one its lowest site was 0.1 eV (3%) lower.", "Thicker or wider slabs of this sort weren't tried with an adatom."], "meanings": "An adsorption energy is from the clean slab and the free atom, and is negative where the atom binds. A barrier for hopping is the highest saddle on the lowest route that was found from the adatom's lowest site to a copy of it, less that site's energy. A structure counts as rearranged, and not as a site, if an atom of the slab has left its place, or if the adatom lies over 2 Å below where it would touch the slab from above (by covalent radii). Hydrogen isn't counted in that height, and at a site the hydrogens may have turned, and one may have left its atom, by up to 4.2 Å.", "energies_eV": {"barrier for hopping, in the easiest direction": {"r²SCAN+rVV10": 0.802, "rev-vdW-DF2": 0.705, "RPBE": 0.707}, "adsorption energy": {"r²SCAN+rVV10": -4.819, "rev-vdW-DF2": -4.664, "RPBE": -4.146}}, "agreement_between_methods": ["The barrier for hopping spans 0.097 eV among these 3 methods, or 13% of their mean size.", "The adsorption energy spans 0.673 eV among these 3 methods, or 15% of their mean size.", "They agree on the sign of each energy that more than one of them gives."], "rates_per_second": {"about": "At 25, 100, 250 and 400 °C, for crossing one copy of that saddle from the site that its barrier counts from, by transition-state theory with no tunnelling or recrossing. Every method takes r²SCAN+rVV10's prefactors, which treat the adatom alone, on a held slab, as a quantum harmonic oscillator. The prefactors haven't been checked against measurements, and an error of 0.1 eV in a barrier changes a rate 49-fold at 25 °C and 5.6-fold at 400 °C.", "hopping, in the easiest direction": {"prefactor": "9.8e12, 9.5e12, 9.3e12, 9.2e12 (from vibrations of 6.7, 8.6 and 9.9 THz at the site, and 6.6 and 9.7 THz across the saddle)", "r²SCAN+rVV10": "2.7e-1, 1.4e2, 1.7e5, 9.1e6", "rev-vdW-DF2": "1.2e1, 2.9e3, 1.5e6, 4.8e7", "RPBE": "1.1e1, 2.7e3, 1.4e6, 4.7e7", "fastest_over_slowest": "44, 20, 8.6, 5.3"}}, "routes_in_r²SCAN+rVV10": {"barrier for hopping, in the easiest direction": "Routes of this height span the whole plane. On the corrected potential one of them has 5 moves, of 1.2, 0.2, 1.2, 0.2 and 0.2 Å, and advances by (-2.7, 0.0) Å. A move of under 0.3 Å is the surface's own rearrangement, such as a dimer's flip."}, "sites_and_saddles_in_r²SCAN+rVV10": {"lowest site": {"nearest_neighbours_A": "1 H at 1.68, 2 Ru at 2.37, 1 Ru at 2.54", "height_over_the_clean_slab's_outermost_atom_A": 0.91, "most_displaced_atom_of_the_slab": "H, by 1.65 Å, with its neighbours 1 Si at 1.68, 1 Ru at 1.73 Å", "adatom's_Bader_charge_e": 0.86, "adatom's_Hirshfeld_moment_muB": 0.0, "change_in_the_work_function_eV": -0.04, "atoms_around_the_adatom_A": "Si 0.00 0.00 0.00; H -1.45 0.84 -0.10; Ru -0.22 -1.42 -1.89; Ru 1.12 0.90 -1.89; Ru -1.53 0.89 -1.82; H 1.11 -2.24 -0.93; H 2.50 0.16 -0.93; H -1.54 -2.21 -0.90; H 1.14 2.44 -0.90; H -2.97 0.12 -0.95; H -1.59 2.51 -0.95; Ru 2.51 -1.45 -1.96; Ru -2.93 -1.46 -1.95; Ru -0.20 3.26 -1.95"}, "saddle of the hop": {"energy_over_the_lowest_site_eV": 0.802, "nearest_neighbours_A": "1 H at 1.89, 1 H at 2.15, 1 H at 2.28, 1 Ru at 2.36, 1 Ru at 2.43", "height_over_the_clean_slab's_outermost_atom_A": 0.98, "most_displaced_atom_of_the_slab": "H, by 0.98 Å, with its neighbours 1 Ru at 1.78, 1 Ru at 1.81 Å", "adatom's_Bader_charge_e": 0.71, "adatom's_Hirshfeld_moment_muB": 0.0, "change_in_the_work_function_eV": -0.02, "adatom's_rough_share_of_the_motion_along_the_path": 0.84, "atoms_around_the_adatom_A": "Si 0.00 0.00 0.00; H -0.95 -1.45 -0.76; H 1.29 1.41 -0.99; H -1.54 1.40 -0.94; Ru 1.25 -0.20 -1.99; Ru -1.48 -0.19 -1.91; H 2.58 -0.94 -0.97; Ru -0.13 2.17 -1.98; Ru -0.11 -2.50 -1.97; H -2.91 -0.89 -0.97; H 1.21 -3.28 -0.95; H -1.42 -3.36 -1.00; H -0.12 3.70 -0.95; Ru 2.60 2.18 -2.02; Ru -2.84 2.18 -2.01; Ru 2.58 -2.52 -2.01; Ru -0.13 0.60 -4.13"}, "other site 1": {"energy_over_the_lowest_site_eV": 0.752, "nearest_neighbours_A": "1 H at 1.95, 1 H at 2.03, 1 H at 2.05, 1 Ru at 2.43, 1 Ru at 2.45, 1 Ru at 2.58", "height_over_the_clean_slab's_outermost_atom_A": 0.94, "most_displaced_atom_of_the_slab": "H, by 0.77 Å", "adatom's_Bader_charge_e": 0.63, "adatom's_Hirshfeld_moment_muB": 0.0, "change_in_the_work_function_eV": 0.0, "atoms_around_the_adatom_A": "Si 0.00 0.00 0.00; H 1.36 1.03 -0.95; H -1.51 1.01 -0.90; H -0.74 -1.76 -0.75; Ru 1.30 -0.64 -1.95; Ru -1.44 -0.64 -1.87; Ru -0.08 1.74 -1.90; H 2.60 -1.39 -0.91; H -2.83 -1.35 -0.92; H -0.08 3.27 -0.90; Ru -0.07 -2.96 -1.96; Ru 2.65 1.75 -1.98; Ru -2.80 1.74 -1.97; H 1.26 -3.72 -0.92; Ru -0.09 0.17 -4.09; H -1.40 -3.78 -0.96; H 3.96 0.96 -0.93"}, "other site 2": {"energy_over_the_lowest_site_eV": 0.74, "nearest_neighbours_A": "1 H at 1.69, 1 Ru at 2.34, 1 Ru at 2.37, 1 Ru at 2.57", "height_over_the_clean_slab's_outermost_atom_A": 0.9, "most_displaced_atom_of_the_slab": "H, by 1.87 Å, with its neighbours 2 Ru at 1.83, 1 Ru at 1.84, 1 Ru at 2.03, 1 Ru at 2.05, 1 Ru at 2.06 Å", "adatom's_Bader_charge_e": 0.88, "adatom's_Hirshfeld_moment_muB": 0.0, "change_in_the_work_function_eV": -0.04, "atoms_around_the_adatom_A": "Si 0.00 0.00 0.00; H 1.48 0.80 -0.06; Ru -1.01 0.95 -1.89; Ru 0.31 -1.42 -1.87; Ru 1.62 0.88 -1.79; H -1.02 -2.26 -0.89; H -1.08 2.43 -0.86; H 1.62 -2.20 -0.87; H 1.68 2.50 -0.92; H 3.05 0.11 -0.93; Ru -2.41 -1.50 -1.91; H -2.38 0.12 -2.76; Ru 0.30 3.26 -1.93; Ru 3.02 -1.46 -1.93"}}, "clean_surface": {"work_function_eV": {"r²SCAN+rVV10": 5.06, "rev-vdW-DF2": 5.17, "RPBE": 4.83}, "top_layer's_d_band_centre_from_the_Fermi_level_eV": {"r²SCAN+rVV10": {"Ru": -1.83}}}, "free_atom": {"moment_muB": {"r²SCAN+rVV10": 2.0, "rev-vdW-DF2": 2.0, "RPBE": 2.0}}, "run_times": ["r²SCAN+rVV10 relaxation of a clean slab (80 atoms): 441 s on 16 vCPUs (AMD EPYC).", "search for sites and paths on the learned potential PET-MAD-S v1.6.0 (81 atoms): 1,043 s on 8 vCPUs (AMD EPYC).", "r²SCAN+rVV10 single points that steer the search in the DFT code, 8 runs (81 atoms): 63 to 292 s each on 16 vCPUs (AMD EPYC, Intel Xeon, Intel Xeon 6975P-C).", "search for sites and paths on the learned potential PET-MAD-S v1.6.0, corrected to the DFT points so far, 4 runs (81 atoms): 672 to 1,261 s each on 16 vCPUs (AMD EPYC, Intel Xeon).", "r²SCAN+rVV10 points that settle a minimum, and its search for lower states, in the DFT code, 3 runs (81 atoms): 839 to 2,096 s each on 16 vCPUs (AMD EPYC, Intel Xeon).", "r²SCAN+rVV10 points that settle a saddle, and its search for lower states, in the DFT code, 8 runs (81 atoms): 682 to 1,691 s each on 16 vCPUs (AMD EPYC, Intel Xeon).", "search for sites between the caps, on the learned potential PET-MAD-S v1.6.0 (81 atoms): 41 s on 16 vCPUs (AMD EPYC).", "search for sites between the caps, on the learned potential PET-OMat-S v1.0.0 (81 atoms): 29 s on 16 vCPUs (AMD EPYC).", "r²SCAN+rVV10 single point of a clean slab, with the search for lower states, in the DFT code (80 atoms): 426 s on 16 vCPUs (AMD EPYC).", "r²SCAN+rVV10 states of a free atom in the DFT code (1 atoms): 153 s on 8 vCPUs (AMD EPYC).", "r²SCAN+rVV10 single points for the adatom's vibrations in the DFT code, 2 runs (81 atoms): 375 to 431 s each on 16 vCPUs (AMD EPYC 9755).", "rev-vdW-DF2 relaxation of a clean slab, 2 runs (80 atoms): 35 to 281 s each on 16 vCPUs (AMD EPYC).", "rev-vdW-DF2 single point of a clean slab, with the search for lower states, in the DFT code (80 atoms): 289 s on 16 vCPUs (AMD EPYC).", "rev-vdW-DF2 states of a free atom in the DFT code (1 atoms): 146 s on 8 vCPUs (AMD EPYC).", "rev-vdW-DF2 points that settle a minimum, and its search for lower states, in the DFT code (81 atoms): 395 s on 16 vCPUs (AMD EPYC).", "rev-vdW-DF2 points that settle a saddle, and its search for lower states, in the DFT code, 2 runs (81 atoms): 491 to 534 s each on 16 vCPUs (Intel Xeon).", "RPBE relaxation of a clean slab, 2 runs (80 atoms): 30 to 266 s each on 16 vCPUs (AMD EPYC).", "RPBE single point of a clean slab, with the search for lower states, in the DFT code (80 atoms): 233 s on 16 vCPUs (AMD EPYC).", "RPBE states of a free atom in the DFT code (1 atoms): 94 s on 8 vCPUs (AMD EPYC 9755).", "RPBE points that settle a minimum, and its search for lower states, in the DFT code (81 atoms): 575 s on 16 vCPUs (Intel Xeon).", "RPBE points that settle a saddle, and its search for lower states, in the DFT code, 2 runs (81 atoms): 674 to 721 s each on 16 vCPUs (Intel Xeon)."]}